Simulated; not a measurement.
{"formula": "Ba2ZnS3", "space_group": "Pnma", "property": "Seebeck coefficient against doping and temperature", "of": {"carriers": "holes"}, "method": {"name": "Boltzmann equation at a constant relaxation time, on HSE06's bands with spin–orbit coupling, as our own script fitted them to its levels and r²SCAN's", "program": "The DFT code and BoltzTraP2 26.3.1", "known_error": "In our only tests with gaps over 1 eV in r²SCAN, on three oxides and TiCoSb, whose gaps reach 2.2 eV, it fell short of all 14 measured coefficients, typically by a third. Our checks add no k-points between the lines that a note describes, so a value can occasionally be off by several times what they show, above all where many bands cross near an edge, as in a supercell."}, "notes": ["Each mass is that of one parabolic band with as many holes and the same conductivity or Seebeck coefficient.", "The values without an axis are for grains of all orientations side by side.", "While one sign of carrier conducts, the coefficient depends on how the relaxation time changes with energy, and not on its length. The second set of values has scattering in proportion to the density of states, which in doped crystals missed measurements by more, nearly always falling short, and sometimes had the wrong sign.", "The highest power factor is sought among the dopings of 10¹⁷ to 10²¹ per cm³ that give the coefficient the carriers' own sign, and leave the Fermi level within 0.5 eV of the gap.", "Doping only moves the Fermi level in the static crystal's bands, which is crude at 10²¹ per cm³. Phonon drag and polarons are left out, and whether the crystal can be so doped or so heated isn't calculated.", "The remaining notes are on the crystal's structure and ground state.", "The gap in r²SCAN+rVV10 is typically 20 to 30% too narrow, by our tests."], "structure": {"cell": {"a": 12.024, "b": 4.188, "c": 12.596}, "sites": [["Ba", "4c", 0.0114, 0.25, 0.1741], ["Ba", "4c", 0.1732, 0.25, 0.5184], ["Zn", "4c", 0.2551, 0.25, 0.804], ["S", "4c", 0.1354, 0.25, 0.9474], ["S", "4c", 0.2759, 0.25, 0.2091], ["S", "4c", 0.44, 0.25, 0.8602]], "relaxed_in": "r²SCAN+rVV10", "starting_structure": "a measured one from the Crystallography Open Database"}, "values": {"net_doping_per_cm3": [1e+18, 1e+19, 1e+20, 1e+21], "seebeck_coefficient_microvolt_per_K": {"300 K": [528, 333, 166, 46], "600 K": [647, 450, 259, 96], "900 K": [712, 514, 319, 143]}, "seebeck_coefficient_with_scattering_by_density_of_states_microvolt_per_K": {"300 K": [447, 253, 86, -2], "600 K": [559, 361, 173, 24], "900 K": [627, 429, 234, 62]}, "seebeck_coefficient_by_axis_microvolt_per_K": {"a": {"300 K": [533, 339, 172, 27], "600 K": [638, 440, 247, 64], "900 K": [687, 489, 292, 103]}, "b": {"300 K": [565, 369, 193, 89], "600 K": [704, 507, 316, 161], "900 K": [781, 583, 387, 207]}, "c": {"300 K": [514, 319, 154, 37], "600 K": [629, 431, 241, 70], "900 K": [687, 489, 293, 111]}}, "conductivity_over_relaxation_time_1e18_per_ohm_m_s": {"300 K": [0.022, 0.21, 1.9, 12], "600 K": [0.015, 0.15, 1.4, 9.6], "900 K": [0.01, 0.1, 1.0, 7.7]}, "conductivity_over_relaxation_time_by_axis_1e18_per_ohm_m_s": {"a": {"300 K": [0.023, 0.22, 2.0, 13], "600 K": [0.016, 0.15, 1.5, 9.0], "900 K": [0.01, 0.1, 0.96, 6.5]}, "b": {"300 K": [0.0093, 0.093, 0.94, 8.8], "600 K": [0.009, 0.09, 0.9, 8.7], "900 K": [0.0086, 0.086, 0.85, 8.3]}, "c": {"300 K": [0.034, 0.33, 2.7, 15], "600 K": [0.02, 0.2, 1.8, 11], "900 K": [0.013, 0.13, 1.2, 8.2]}}, "fermi_level_below_the_valence_band_top_eV": {"300 K": [-0.09, -0.03, 0.04, 0.17], "600 K": [-0.26, -0.14, -0.02, 0.15], "900 K": [-0.46, -0.28, -0.1, 0.11]}, "conductivity_mass_in_electron_masses": {"300 K": [1.3, 1.3, 1.5, 2.3], "600 K": [1.9, 1.9, 2.0, 2.9], "900 K": [2.7, 2.7, 2.8, 3.7]}, "seebeck_mass_in_electron_masses": {"300 K": [1.3, 1.3, 1.5, 1.5], "600 K": [1.6, 1.7, 1.7, 1.7], "900 K": [1.8, 1.8, 1.8, 1.9]}, "highest_power_factor_over_relaxation_time_1e10_W_per_m_K2_s": {"300 K": 6.0, "600 K": 12, "900 K": 16}, "doping_at_that_power_factor_per_cm3": {"300 K": 3e+20, "600 K": 3e+20, "900 K": 6e+20}, "seebeck_coefficient_at_that_power_factor_microvolt_per_K": {"300 K": 110, "600 K": 167, "900 K": 175}, "gap_of_these_bands_eV": 2.88}, "ground_state": {"method": "r²SCAN+rVV10", "program": "dft", "energy_above_hull_meV_per_atom": 0, "magnetic_order": "none"}, "notes_on_the_results": {"notes": ["The bands are r²SCAN's, corrected by a fit to HSE06's own levels at 34 k-points. Near the edges the fit misses a point that is left out of it by about 2 meV, on average.", "The bands have a gap of 2.88 eV, against a gap of 2.31 eV in r²SCAN with spin–orbit coupling.", "The sums count the calculated bands' states within 1.2 eV of the band edges, with BoltzTraP2's limit on the Fermi function's argument (fd._FD_XMAX) set to 60. For the second set, our script finds the mean squared velocity at each energy in bins of 0.005 meV, on up to eight randomly shifted k-meshes.", "BoltzTraP2 interpolated the bands from 238 k-points that symmetry leaves distinct, and misses further points near the edges by about 2 meV. The crystal's lattice planes lie up to 12.6 Å apart, so each k-point near a band edge was put on a line of 12 across the zone, at right angles to those planes. As a check, the sums were repeated with lines of half as many, and with a Fourier series that is smoother from one line to the next, each time with other random shifts. That changes the given tables of Seebeck coefficients and conductivities by 5% or less, with a coefficient's size taken as at least 86 μV/K and at most 500."]}, "run_times": {"this_property": ["r²SCAN single point (24 atoms, 20 k-points): 18 s on 4 vCPUs (AMD EPYC).", "r²SCAN single point (24 atoms, 81 k-points): 11 s on 16 vCPUs (AMD EPYC).", "r²SCAN single point with band energies (24 atoms, 20 k-points, bands at 54 k-points): 19 s on 16 vCPUs (AMD EPYC).", "r²SCAN single point with band energies (24 atoms, 20 k-points, bands at 4 k-points): 19 s on 4 vCPUs (AMD EPYC).", "r²SCAN+SOC single point with band energies, 5 runs (24 atoms, 20 k-points): from 22 s (bands at 4 k-points) to 89 s (bands at 59 k-points) on 16 vCPUs (AMD EPYC), summing to 4.1 min.", "Gaussian-process model of a hybrid's correction to the bands, 3 runs: 1 to 2 s each on 4 vCPUs (AMD EPYC), summing to 4 s.", "HSE06+SOC single point with band energies, 3 runs (24 atoms, 6 k-points, light settings): from 1.8 min (bands at 9 k-points) to 2.2 min (bands at 12 k-points) on 32 vCPUs (AMD EPYC), summing to 6.1 min.", "r²SCAN+SOC single point with band energies, 2 runs (24 atoms, 20 k-points): 77 s (bands at 55 k-points) and 2.4 min (bands at 54 k-points) on 16 vCPUs (Intel Xeon).", "BoltzTraP2, band interpolation and Boltzmann transport, 3 runs (24 atoms, 26 bands): from 14 s to 22 s (both of those: 238 irreducible k-points) on 4 vCPUs (AMD EPYC), summing to 51 s.", "Together these used 5.6 vCPU-hours."]}}